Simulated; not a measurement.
{"formula": "Cu2TiF8", "space_group": "C2/m", "property": "effective masses", "method": {"name": "r²SCAN without spin–orbit coupling or phonons, as the bare bands' conductivity masses, averaged over each edge's carriers at 300 K", "program": "The DFT code and BoltzTraP2 26.3.1", "known_error": "We have no test on magnets or on bands as narrow as its electrons' and holes', whose masses depend strongly on the functional, and whose real carriers often hop as small polarons."}, "notes": ["A carrier's mass is the harmonic mean over directions.", "The distance to the next band is the least at one k-point, among the states within 0.1 eV of the edge.", "The masses are averaged over magnetic domains.", "The moments are held in their order, which a real crystal may have lost at 300 K. Another order, even of nearly the same energy, can halve or double a heavy mass.", "Values are capped at 50 mₑ. A heavier mass is only rough, and the interpolation's noise can make it far too light.", "The remaining notes are on the crystal's structure and ground state.", "r²SCAN can choose the wrong magnetic order, or give one to a crystal that really has none."], "caution": "Some of these results are doubtful; see the notes after them.", "values": {"electron_mass_mₑ": 14, "electron_masses_by_direction_mₑ": {"at 11° from c": 6.0, "at 11° from the normal to the bc plane": 36, "along b": "over 50"}, "electron_density_of_states_mass_mₑ": 13, "effective_density_of_conduction_states_at_300_K_per_cm3": 1.1e+21, "distance_to_the_next_conduction_band_of_its_spin_eV": 0.0, "hole_mass_mₑ": 4.2, "hole_masses_by_direction_mₑ": {"along c": 1.4, "along b": 48, "normal to the bc plane": "over 50"}, "hole_density_of_states_mass_mₑ": 11, "effective_density_of_valence_states_at_300_K_per_cm3": 9.5e+20, "distance_to_the_next_valence_band_of_its_spin_eV": 0.02}, "structure": {"cell": {"a": 8.705, "b": 6.669, "c": 4.485, "beta": 92.47}, "sites": [["Cu", "4i", 0.3816, 0, 0.7402], ["Ti", "2a", 0, 0, 0], ["F", "4i", 0.165, 0, 0.7388], ["F", "4i", 0.406, 0, 0.2535], ["F", "8j", 0.1047, 0.1985, 0.221]], "relaxed_in": "r²SCAN", "starting_structure": "a calculated one from the Alexandria database"}, "ground_state": {"method": "r²SCAN", "program": "dft", "energy_above_hull_meV_per_atom": 47, "magnetic_order": "antiferromagnetic"}, "notes_on_the_results": {"notes": ["Electrons: 5.98 mₑ at 11° from c, 35.7 at 11° from the normal to the bc plane and 51 along b, with a harmonic mean of 14.0. Their density-of-states mass, with all bands and valleys, is 12.6 mₑ. At the edge's own wavevector, the next band of its spin lies 0.11 eV higher. Among the states within 0.1 eV of the edge, that vertical distance falls to zero.", "Holes: 1.45 mₑ along c, 48.5 along b and 5600 normal to the bc plane, with a harmonic mean of 4.22. Their density-of-states mass, with all bands and valleys, is 11.3 mₑ. At the edge's own wavevector, the next band of its spin lies 0.03 eV lower. Among the states within 0.1 eV of the edge, that vertical distance falls to about 0.02 eV.", "The gap of these bands, 1.02 eV, is well under HSE06's, 4.09, but HSE06 can overstate the gaps of such compounds, so either may be the nearer.", "The magnetic cell is twice as large as the crystal's primitive cell. That folds the bands, so the next band can be the same one, brought from another wavevector.", "The remaining notes are on the crystal's structure and ground state.", "Without a U, the gap in r²SCAN of a compound with moments on an open d shell can be several times too narrow."]}, "run_times": {"this_property": ["r²SCAN single point with band energies, 6 runs (22 atoms, 180 k-points, spin-polarised): from 32 s (bands at 43 k-points) to 77 s (bands at 320 k-points) on 16 vCPUs (AMD EPYC), summing to 5.5 min.", "BoltzTraP2, band interpolation and Boltzmann transport (22 atoms, 8 bands, 409 irreducible k-points): 10 s on 4 vCPUs (AMD EPYC).", "Together these used 88 vCPU-minutes."]}}